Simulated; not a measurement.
{"formula": "Cs2HgSe2", "space_group": "Pbam", "property": "an insulator's quasiparticle gap, with spin–orbit coupling", "method": {"name": "G₀W₀ with spin–orbit coupling, starting from the crystal as relaxed in r²SCAN+rVV10", "program": "dft", "run_in": "G₀W₀ with spin–orbit coupling", "as_run": ["G₀W₀ from r²SCAN, by the DFT code, on the structure that r²SCAN+rVV10 relaxed in the DFT code, with the screening's full dependence on frequency and without phonons. Each band edge is then moved as spin–orbit coupling moves it in r²SCAN."], "by_quantity": ["band gap, least direct gap: G₀W₀ from r²SCAN, plus r²SCAN's shift by spin–orbit coupling"], "in_general": "One step of many-body perturbation theory corrects the band edges, usually r²SCAN's. With elements beyond Ni, each then moves as spin–orbit coupling moves it in r²SCAN. Excitons and phonons are left out. On 23 heavy-atom crystals it missed measured gaps by 0.2 eV on average and 0.9 at worst, mostly too wide. Beyond those, CsF's was 0.8 too narrow. Copper's filled d levels make gaps about 1 eV too narrow, probably partly because our basis is incomplete. The DFT code calculates the quasiparticle levels, and r²SCAN's with and without the coupling. Our own scripts extrapolate the first in plane waves and k-points, interpolate them onto the crystal's denser bands, and add the coupling's effect.", "caveats": ["No parameter was fitted to measurement, but r²SCAN is G₀W₀'s usual start here because it came nearest to measured gaps in tests, which may have included this crystal."]}, "notes": ["G₀W₀ from r²SCAN, by the DFT code, on the structure that r²SCAN+rVV10 relaxed in the DFT code, with the screening's full dependence on frequency and without phonons. Each band edge is then moved as spin–orbit coupling moves it in r²SCAN."], "structure": {"cell": {"a": 8.221, "b": 10.265, "c": 4.734}, "sites": [["Cs", "4g", 0.1057, 0.3314, 0], ["Hg", "2b", 0, 0, 0.5], ["Se", "4h", 0.2282, 0.5933, 0.5]], "relaxed_in": "r²SCAN+rVV10", "starting_structure": "a measured one from the Crystallography Open Database"}, "values": {"band_gap_by_G₀W₀_plus_r²SCAN's_shift_by_spin–orbit_coupling_in_eV": 3.65, "least_direct_gap_by_G₀W₀_plus_r²SCAN's_shift_by_spin–orbit_coupling_in_eV": 3.74, "excess_of_the_least_direct_gap_over_the_band_gap_by_G₀W₀_plus_r²SCAN's_shift_by_spin–orbit_coupling_in_eV": 0.08}, "notes_on_the_results": {"notes": ["Band gap in G₀W₀, with spin–orbit coupling: 3.65 eV, indirect, from the zone-boundary point k = (0.5, 0, 0) to Γ. The least direct gap is 3.74 eV, at Γ. Here k is in the reciprocal axes of the conventional cell. Without the coupling the band gap is 3.74 eV. The steps and the error that follow are of that gap.", "In r²SCAN without rVV10, G₀W₀'s two edge states lie 2.32 eV apart. With bare exact exchange in place of r²SCAN's exchange and correlation they would lie 8.5 eV apart, so screening takes back 4.7 eV. The quasiparticles' weights Z are 0.77 at the top and 0.81 at the bottom.", "Convergence: 16 k-points, with the screening and the empty bands cut off at 100 eV, give an unconverged 3.67 eV. Extrapolating the mesh, from 8 and 16 points, changes that by +0.01 eV. Extrapolating the basis, by runs with harder PAW files and cutoffs of up to 260 eV on a coarser mesh, and by a remainder that is fitted to higher cutoffs in small cells, changes it by +0.06 eV. The numerical error is about ±0.06 eV, mostly from the basis."], "on_the_method": {"caveats": ["The numerical error is about ±0.06 eV, mostly from the basis."], "uncertainty_of_the_calculation": {"band gap": "0.06 eV"}}}, "run_times": {"this_calculation": ["G₀W₀@r²SCAN quasiparticle energies with their ground state, 4 runs (10 atoms): from 15 s (2 k-points, 977 bands, 100 eV screening cutoff) to 92 s (2 k-points, 1,993 bands, 165 eV screening cutoff) on 4 vCPUs (AMD EPYC), summing to 3.1 min.", "G₀W₀@r²SCAN quasiparticle energies with their ground state (10 atoms, 16 k-points, 977 bands, 100 eV screening cutoff): 1.9 min on 16 vCPUs (Intel Xeon).", "G₀W₀@r²SCAN quasiparticle energies with their ground state (10 atoms, 2 k-points, 3,873 bands, 260 eV screening cutoff): 74 s on 60 vCPUs (AMD EPYC).", "r²SCAN+rVV10 single point with band energies, 2 runs (10 atoms, 45 k-points): 7 s (bands at 2 k-points) and 7 s (bands at 1 k-point) on 4 vCPUs (AMD EPYC).", "r²SCAN single point, 2 runs (10 atoms): 19 s (45 k-points) and 20 s (96 k-points) on 4 vCPUs (AMD EPYC).", "r²SCAN single point with band energies (10 atoms, 45 k-points, bands at 54 k-points): 10 s on 16 vCPUs (AMD EPYC).", "r²SCAN single point with band energies, 3 runs (10 atoms, 45 k-points): from 7 s (bands at 1 k-point) to 19 s (bands at 7 k-points) on 4 vCPUs (AMD EPYC), summing to 42 s.", "r²SCAN+SOC single point with band energies (10 atoms, 45 k-points, with a search for the band edges over many further k-points): 13 s on 16 vCPUs (AMD EPYC).", "Together these used 2.1 vCPU-hours."]}}